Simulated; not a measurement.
{"property": "capture of carriers at a defect's level", "host": "β-Si₃N₄", "formula": "Si3N4", "space_group": "P6_3/m", "defect": "Al on a site of Si next to Ge on a site of Si", "symbol": "Al_Si–Ge_Si", "level": "(-2/-3)", "method": "Every value is calculated by DFT, and not measured, in our plane-wave PAW DFT code. Each is under its method's name: the screened hybrid HSE06; DD-r²SCAN, which is r²SCAN with a share of 1/ε∞ = 0.248 of unscreened exact exchange; the middle-range hybrid HISS; or plain r²SCAN, whose gap is too narrow. The cell has 168 sites, on r²SCAN's lattice, with one mean-value k-point and smooth cutoffs centred on 480 eV (HSE06 and HISS) and 510 eV (DD-r²SCAN and r²SCAN). Each charge's start came from a search of many sites, shapes and spins in r²SCAN and HSE06, on an earlier build. HSE06 relaxed those starts. To find two states that a downhill path joins, one charge's structure is then given the other charge and relaxed. Each method relaxed both states at those spins, and followed each along the line through the minima, with closed shells kept unpolarised. Lower electronic states were searched for at both minima's structures, and not at the other points. The points take a looser SCF tolerance than the default, which moved a test's energy by under 0.2 meV. Where the carrier leaves its orbital on the defect, the difference of the two curves is extended as a straight line. Levels have Kumagai and Oba's correction (Phys. Rev. B 89, 195205), and count from that method's own band edges. The ions beyond the cell are added, as a second vibration that a point charge displaces, to the relaxation energies, Huang–Rhys factors, light, barriers and cross-sections. Cross-sections follow Alkauskas, Yan and Van de Walle (Phys. Rev. B 90, 075202), on each method's anharmonic curves. All take HSE06's electron–phonon coupling with the bands within 26 meV of the edge, uncorrected for the cell's charge, and a point charge's Sommerfeld factor at HSE06's harmonic mean mass. That analysis is by our own code. There is no spin–orbit coupling, dispersion term, vibrational entropy or narrowing of the gap by vibrations.", "lab_check": {"result": "This kind missed most of the marks that were set before it was compared with measurements. Only its levels passed. The figures are HSE06's, mostly for Si, Ge and GaN, and no gate oxide or silicon nitride was checked.", "levels": "Passed in HSE06 and DD-r²SCAN, and missed in the other two. 55 of 57 were found, and missed by 0.13 eV on average (10% of the gap), and by up to 0.67. DD-r²SCAN's missed by 0.13, HISS's by 0.18 and r²SCAN's by 0.28. Differences within a host missed by 0.14 eV, which is 90% of their mean size, though those over 0.2 eV had the right sign in 93% of pairs. The only three in oxides (Ga₂O₃ and ZnO) were all about 0.4 eV too shallow (34 to 71% of their depth). HSE06's gaps of GaN and AlN are 8% too narrow, and the other hybrids' 5 to 16% too wide. Oxides' gaps may be further off.", "relaxation_energies": "Missed. 20 were too large by 0.17 eV on average (53% of the measured mean), as an offset and not a factor, and the other hybrids' were larger still. In GaN about 0.07 eV of that comes from how the measured ones are defined. Changes within a host were good to 28%, and those over 0.1 eV had the right sign in 96% of pairs. Ten phonon energies were 37% too low, largely as they leave out the ions beyond the cell.", "light": "Missed. All 16 energies were too low, by 0.45 eV on average (17%; DD-r²SCAN's missed by 12% and HISS's by 11%) and by up to 1.3 in ZnO, though changes over 0.2 eV within a host all had the right sign. Ten widths in GaN were within 11% on average, but their order was unreliable.", "cross_sections": "Missed badly. 30 of 44 got a value. The 16 that release under three times their relaxation energy were off by a median factor of 10, and by up to 10⁵. The other 14 were off by a median factor of about 6,000, and by up to 10¹⁰ or more, nearly all too low, as were all 7 at attractive centres.", "barriers": "Missed. The cross-sections' own had a value for only 11, which missed by 0.02 eV on average, or as much as their size. Of the 16 classical barriers on the curves, 8 were under 0.1 eV, and the rest were 0.12 to 2.3 eV. So a high barrier or a small cross-section here doesn't show that the real capture is slow."}, "known_error": "A random sample, of 69 levels of 25 defects, was repeated in HSE06 in a cell about twice as large, at one k-point. In gaps over 2 eV the levels moved by 0.3% of the gap on average, the relaxation energies by 1.5% of their mean and the barriers by 5% of theirs. In narrower gaps those were 1.3%, 7% and 27%, the last mostly in a few cases. Cross-sections typically moved under twofold, but at worst by over 10⁵ (in Ge). By the later, fuller set of those repeats, about one in nine distances between the minima, and one in seven Huang–Rhys factors, moved by 10% or more. Searching 26 crossings in all coordinates changed their barriers by about 20% of their mean, and lowered 5 by over 0.1 eV. In a small cell, VASP's HSE06 repeated 172 sums of the two relaxation energies to 0.3% of their mean in the wider gaps, and to 0.5% in the narrower. In one more it ended in another electronic state, and was 55% higher. A barrier that rests on an extended curve is rough. Searching 61 defects again, with three times the random moves, found a lower state at 7 of their 183 stable charges (4%).", "definitions": "Q is the mass-weighted distance along the straight line from the higher charge's minimum (x = 0) to the lower's (x = 1). A charge's relaxation energy is its energy at the other's structure above its own minimum. Its phonon energy is from the cell's curvature along Q about that minimum, and its Huang–Rhys factor counts the phonons in its relaxation. A barrier on the curves is the least classical energy at which the two states meet, with the carrier at its band's edge. Tunnelling or a crossing off the line can make a real activation energy far lower, and a repulsive centre's field adds to it. Marcus's is (released − λ)²/4λ, for the mean relaxation energy λ, where the two are within twofold. A capture is inverted if it releases more than the final charge's relaxation energy. Light's energies are vertical ones, between the level and that band's edge. They're given where they lie in the gap and both charges keep the carrier on the defect, and don't show that it glows. A width is at half height, for a Gaussian. It takes one vibration along the line for all those in the cell, and so is narrower than they would give wherever soft and stiff ones both take part. A cross-section is for direct capture by many phonons alone, into one final structure, and is the coefficient over √(3kT/m), with the density-of-states mass. It leaves out capture through excited or hydrogen-like states, other vibrations, Auger capture and light, so a real one can be far larger. The carrier is taken to be in its band, though many oxides trap holes by themselves. A host's atom between the sites, with an empty site beside it, has sometimes just swung aside by about 1 Å, with its bonds whole. A small v is a vacancy.", "notes_with_values_in_HSE06_unless_they_name_another_method": ["Some of these results are doubtful; see the notes after them."], "band_gap_eV": {"HSE06": 5.77, "DD-r²SCAN": 6.95, "HISS": 6.62, "r²SCAN": 4.99}, "level_above_valence_band_eV": {"HSE06": 5.62, "DD-r²SCAN": 6.37, "HISS": 6.36, "r²SCAN": 5.01}, "distance_between_the_minima_u½Å": {"HSE06": 2.95, "DD-r²SCAN": 2.76, "HISS": 2.64, "r²SCAN": 3.15}, "longest_move_of_an_atom_Å": {"HSE06": 0.5, "DD-r²SCAN": 0.4, "HISS": 0.35, "r²SCAN": 0.55}, "part_of_each_relaxation_energy_from_ions_beyond_the_cell_eV": 0.21, "states": [{"charge": -2, "net_spin_μB": 1, "structure_in_HSE06": "One Al lies on a 4-fold site of Si, with 4 N at 1.82 to 1.85 Å. One Ge lies on a 4-fold site of Si, with 4 N at 1.85 to 1.94 Å. Those two atoms are 3.16 Å apart.", "relaxation_energy_eV": {"HSE06": 1.64, "DD-r²SCAN": 1.67, "HISS": 1.67, "r²SCAN": 1.64}, "phonon_energy_meV": {"HSE06": 37, "DD-r²SCAN": 39, "HISS": 40, "r²SCAN": 35}, "Huang_Rhys_factor": {"HSE06": 40.0, "DD-r²SCAN": 39.0, "HISS": 38.0, "r²SCAN": 42.0}}, {"charge": -3, "net_spin_μB": 0, "structure_in_HSE06": "One Al lies on a 4-fold site of Si, with 4 N at 1.83 to 1.87 Å. One Ge lies 0.39 Å from a 4-fold site of Si, with 4 N at 1.93 to 2.09 Å. Those two atoms are 3.19 Å apart.", "relaxation_energy_eV": {"HSE06": 1.3, "DD-r²SCAN": 1.37, "HISS": 1.38, "r²SCAN": 1.22}, "phonon_energy_meV": {"HSE06": 40, "DD-r²SCAN": 43, "HISS": 44, "r²SCAN": 39}, "Huang_Rhys_factor": {"HSE06": 29.0, "DD-r²SCAN": 28.0, "HISS": 28.0, "r²SCAN": 28.0}}], "electron_capture": {"reaction": "Al_Si–Ge_Si(-2) + e⁻ → Al_Si–Ge_Si(-3)", "centre": "repulsive", "energy_released_eV": {"HSE06": 0.14, "DD-r²SCAN": 0.58, "HISS": 0.26, "r²SCAN": -0.02}, "Marcus's_barrier_eV": {"HSE06": 0.3, "DD-r²SCAN": 0.14, "HISS": 0.26, "r²SCAN": 0.37}, "absorbed_light_that_frees_the_carrier_eV": {"HSE06": 1.78, "DD-r²SCAN": 2.25, "HISS": 1.93, "r²SCAN": 1.62}, "doubts_on_the_cross_section": "With the coupling at Al_Si–Ge_Si(-2) instead, HSE06 gives 2e-23 cm². A point charge overstates the repulsion of so heavy or weakly screened a carrier.", "direct_multiphonon_cross_section_at_300_K_cm²": {"HSE06": 1.4e-24, "DD-r²SCAN": 1.5e-21, "HISS": 1e-23, "r²SCAN": "under 1e-24"}, "its_range_among_the_hybrids_in_decades": 3.0, "in_HSE06": {"coupling_eV_per_u½Å": 0.051, "coupling_taken_at": "Al_Si–Ge_Si(-3)", "Sommerfeld_factor_at_300_K": 1.1e-05, "coefficient_at_300_K_cm³_per_s": 2e-17, "cross_section_cm²": {"150 K": "under 1e-24", "450 K": 1.8e-22}}}, "hole_capture": {"reaction": "Al_Si–Ge_Si(-3) + h⁺ → Al_Si–Ge_Si(-2)", "centre": "attractive", "energy_released_eV": {"HSE06": 5.62, "DD-r²SCAN": 6.37, "HISS": 6.36, "r²SCAN": 5.01}, "barrier_rests_on_an_extended_curve_in": "HSE06, DD-r²SCAN, HISS and r²SCAN", "barrier_on_the_curves_eV": {"HSE06": "over 2.5", "DD-r²SCAN": "over 2.5", "HISS": "over 2.5", "r²SCAN": "over 2.5"}, "Marcus's_barrier_eV": {"HSE06": "over 2.5", "DD-r²SCAN": "over 2.5", "HISS": "over 2.5", "r²SCAN": 2.24}, "emitted_light_eV": {"HSE06": 3.98, "DD-r²SCAN": 4.7, "HISS": 4.69, "r²SCAN": 3.37}, "its_width_at_0_K_eV": {"HSE06": 0.65, "DD-r²SCAN": 0.68, "HISS": 0.7, "r²SCAN": 0.63}, "doubts_on_the_cross_section": "In HSE06 the capture releases over three times its relaxation energy, where one vibration gives far too little, and other routes usually take over. An attractive centre often captures much faster through its hydrogen-like states.", "direct_multiphonon_cross_section_at_300_K_cm²": {"HSE06": "under 1e-24", "DD-r²SCAN": "under 1e-24", "HISS": "under 1e-24", "r²SCAN": "under 1e-24"}, "in_HSE06": {"coupling_eV_per_u½Å": 0.054, "coupling_taken_at": "Al_Si–Ge_Si(-2)", "Sommerfeld_factor_at_300_K": 62.0}}, "agreement_between_methods": {"the_level_lies": {"in the gap's upper half": "HSE06, DD-r²SCAN and HISS", "outside the gap": "r²SCAN"}, "the_lower_barrier_on_the_curves_is": {"the electron's": "HSE06, DD-r²SCAN, HISS and r²SCAN"}, "the_electron's_capture_is": {"not inverted": "HSE06, DD-r²SCAN, HISS and r²SCAN"}, "the_hole's_capture_is": {"inverted": "HSE06, DD-r²SCAN, HISS and r²SCAN"}, "range_of_λ_among_the_hybrids_as_percent_of_its_mean": 4}, "atoms_in_HSE06": {"orbital_that_takes_the_carrier": "By Löwdin's projections at x = 0.4 and one k-point, which can make like atoms differ, it has 38% on Ge1 (mostly s), 17% on N7 (mostly p), 13% on N6 (mostly p) and 6% on Si1 (mostly p), and 3% on the half of the atoms that is furthest from the defect.", "bonds_and_near_distances_that_change_most_Å_from_-2_to_-3": ["N7–Ge1 1.942 → 2.090", "Si1–N9 1.763 → 1.897", "N1–Ge1 1.851 → 1.926", "N5–Ge1 1.886 → 1.932", "Si1–N8 1.742 → 1.781", "Si2–N7 1.657 → 1.618"], "columns": "atom | place at x = 0, in Å from the defect's middle | move to x = 1, in Å | moments at x = 0 and 1, in μB | Bader charges likewise", "nearest_atoms": ["Al1 | -1.11 -0.86 -0.74 | 0.05 0.04 0.00 | 0.00 0.00 | 2.51 2.51", "Ge1 | 1.11 0.86 0.74 | 0.04 0.16 -0.05 | 0.32 0.00 | 1.77 1.31", "N1 | -0.30 -0.34 0.82 | 0.05 0.04 0.01 | 0.01 0.00 | -2.19 -2.21", "N2 | -0.30 -0.42 -2.33 | 0.04 -0.16 -0.05 | 0.00 0.00 | -2.41 -2.41", "N3 | -1.39 -2.68 -0.74 | 0.01 0.02 0.01 | 0.00 0.00 | -2.40 -2.40", "N4 | -2.81 -0.14 -0.74 | 0.02 0.00 0.00 | 0.00 0.00 | -2.40 -2.40", "N5 | 2.50 -0.41 0.71 | -0.01 0.05 0.00 | 0.03 0.00 | -2.20 -2.21", "N6 | 0.95 1.68 2.48 | 0.00 -0.01 0.04 | 0.15 0.00 | -2.23 -2.28", "N7 | 0.91 1.65 -1.03 | -0.47 -0.05 -0.17 | 0.15 0.00 | -2.22 -2.28", "Si1 | 0.82 3.30 -0.77 | 0.01 -0.16 0.12 | 0.05 0.00 | 3.18 3.04", "Si2 | 1.02 0.63 -2.33 | -0.08 -0.03 -0.04 | 0.04 0.00 | 3.20 3.19", "N8 | 2.42 4.00 -0.73 | 0.00 -0.04 0.00 | 0.01 0.00 | -2.40 -2.40", "N9 | 0.00 3.84 -2.23 | 0.04 0.05 0.03 | 0.00 0.00 | -2.39 -2.36"]}, "curves_in_HSE06": {"columns": "x | Q in u½Å | the cell's energy in eV above its own minimum, of Al_Si–Ge_Si(-2) | of Al_Si–Ge_Si(-3). Brackets mark a point that the curve leaves out, as one charge's electrons are changing their state there or before it, and a dash one that wasn't obtained.", "points": ["-1.33 | -3.93 | 2.626 | –", "-1.00 | -2.95 | 1.424 | –", "-0.65 | -1.93 | 0.598 | (2.083)", "-0.31 | -0.92 | 0.138 | (1.557)", "0.00 | 0.00 | 0.000 | 1.090", "0.20 | 0.59 | 0.057 | 0.776", "0.40 | 1.18 | 0.229 | 0.480", "0.60 | 1.77 | 0.515 | 0.232", "0.80 | 2.36 | 0.916 | 0.063", "1.00 | 2.95 | 1.433 | 0.000", "1.30 | 3.85 | 2.445 | 0.172", "1.56 | 4.61 | 3.507 | 0.624", "1.82 | 5.37 | 4.770 | 1.418", "2.08 | 6.15 | (6.188) | 2.614"]}, "host_crystal": {"primitive_cell_Å": ["0.0000 0.0000 -2.9061", "3.8027 -6.5865 0.0000", "-7.6055 0.0000 0.0000"], "supercell_matrix": [[0, 2, 1], [0, 1, -1], [-4, -1, 0]], "nearest_image_Å": 13.2, "means_over_directions_in_r²SCAN": {"optical_permittivity": 4.02, "static_permittivity": 7.75, "mean_longitudinal_optical_phonon_meV": 130}, "masses_of_one_band_and_valley_in_HSE06": {"electron": {"density_of_states": 0.71, "harmonic_mean": 0.47}, "hole": {"density_of_states": 1.0, "harmonic_mean": 0.96}}}, "notes_on_the_results": {"notes_with_values_in_HSE06_unless_they_name_another_method": ["Al_Si–Ge_Si(-2) is never the lowest charge (a negative U), by at least 1.03 eV: -1 and -3 are equal at 5.04 eV from the valence band's edge.", "This Al_Si–Ge_Si(-3) lies 1.61 eV above the lowest that was found at that charge, and so is metastable. The level between the two charges' lowest states is at 4.01 eV from the valence band's edge.", "In the search for starts this pair at -2 and -3 lay above its separated parts at every Fermi level, so there it isn't bound, and would last only while they can't move.", "In r²SCAN the level lies outside the gap, so one of the two charges would give up its carrier to a band."]}, "run_times": ["HSE06 relaxation and search for lower electronic states in our DFT code, 4 runs (168 atoms): 17 to 21 s each on one H100.", "HSE06 in our DFT code: both charges' relaxations, the points of both curves, and the searches for lower electronic states (168 atoms): 163 s on one H100.", "HSE06 relaxation of the perfect supercell, and band edges in the primitive cell, in our DFT code (168 atoms): 27 s on one H200.", "HSE06 electron–phonon couplings with the band edges in our DFT code (168 atoms): 113 s on one H100.", "DD-r²SCAN in our DFT code: both charges' relaxations, the points of both curves, and the searches for lower electronic states (168 atoms): 178 s on one H100.", "DD-r²SCAN relaxation of the perfect supercell, and band edges in the primitive cell, in our DFT code (168 atoms): 17 s on one H200.", "HISS in our DFT code: both charges' relaxations, the points of both curves, and the searches for lower electronic states (168 atoms): 173 s on one H100.", "HISS relaxation of the perfect supercell, and band edges in the primitive cell, in our DFT code (168 atoms): 37 s on one H200.", "r²SCAN in our DFT code: both charges' relaxations, the points of both curves, and the searches for lower electronic states (168 atoms): 657 s on 32 vCPUs (Intel Xeon 6975P-C).", "r²SCAN relaxation of the perfect supercell, and band edges in the primitive cell, in our DFT code (168 atoms): 12 s on 32 vCPUs (AMD EPYC)."]}